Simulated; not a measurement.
{"formula": "Ho3CuGeS7", "space_group": "P6_3", "property": "spontaneous polarisation and its reversal", "method": {"name": "r²SCAN, with a search for a non-polar structure from which the Berry phase could be followed, at 0 K", "program": "Our DFT code, with our own scripts for that search", "known_error": "In our tests on eight crystals a second program repeated the reference's energy within about 4 meV per atom, but those references all had sound paths to their crystals, and lay less than 200 meV per atom above them."}, "notes": ["The reference was relaxed with its symmetry held, and is given with its own axes, origin and order of sites.", "Of four far references that were found, DFT was given only the two that a learned potential, PET-OMat, chose after relaxing each itself. No value here is the potential's.", "References were sought only in the crystal's primitive cell. An antipolar order that needs a larger cell wasn't tried, and could lie far lower, even below the crystal.", "The remaining notes are on the crystal's structure and ground state.", "Ho is calculated as trivalent, with its 4f electrons held in the core, so their moment and levels are left out. Its PAW file is pslibrary's, regenerated with an added f projector that was set by agreement with VASP.", "r²SCAN puts Cu's and Ag's filled d levels too high, so such a compound's gap is typically 0.6 to 1.1 eV too narrow, and can close."], "caution": "Some of these results are doubtful; see the notes after them.", "structure": {"cell": {"a": 9.761, "c": 5.861}, "sites": [["Ho", "6c", 0.1385, 0.3588, 0], ["Cu", "2a", 0, 0, 0.4235], ["Ge", "2b", "1/3", "2/3", 0.5808], ["S", "2b", "1/3", "2/3", 0.2062], ["S", "6c", 0.0971, 0.5751, 0.7412], ["S", "6c", 0.1042, 0.2598, 0.4477]], "relaxed_in": "r²SCAN", "starting_structure": "a calculated one from the Materials Project"}, "values": {"spontaneous_polarisation_μC_per_cm2": null, "switching_barrier_upper_bound_meV_per_atom": null, "polar_well_depth_upper_bound_meV_per_atom": null, "ideal_switching_field_upper_bound_MV_per_cm": null, "reference_energy_above_the_crystal_meV_per_atom": 213, "reference_structure": {"space_group": "P-1", "cell": {"a": 5.28, "b": 9.915, "c": 10.058, "alpha": 62.78, "beta": 89.27, "gamma": 87.36}, "sites": [["Ho", "2i", 0.2272, 0.8496, 0.8424], ["Ho", "2i", 0.2421, 0.3322, 0.353], ["Ho", "2i", 0.2699, 0.2999, 0.8146], ["Cu", "2i", 0.2523, 0.4996, 0.0008], ["Ge", "2i", 0.1696, 0.9091, 0.3239], ["S", "1a", 0, 0, 0], ["S", "1b", 0, 0, 0.5], ["S", "1d", 0.5, 0, 0], ["S", "1h", 0.5, 0.5, 0.5], ["S", "2i", 0.0856, 0.6576, 0.4287], ["S", "2i", 0.2368, 0.6297, 0.1341], ["S", "2i", 0.2541, 0.6181, 0.7522], ["S", "2i", 0.2649, 0.2463, 0.1267], ["S", "2i", 0.4091, 0.1291, 0.6448]]}}, "ground_state": {"method": "r²SCAN", "program": "our DFT code", "energy_above_hull_meV_per_atom": 0, "magnetic_order_without_4f_moments": "none"}, "notes_on_the_results": {"notes": ["No polarisation or barrier is given. The reference is a non-polar structure halfway to the reversed crystal, but it has no gap, or one under 0.15 eV, in r²SCAN (whose gaps are usually too narrow). Each atom is taken straight to a nearby place of its kind in the reversed copy, so routes on which a group turns far, and most on which layers slide, aren't tried.", "With no path to it, a reference this high says little of how firmly the crystal is polar, and no depth is given for the polar well.", "The search went on to far references, which take a large shear, or a shift of over 1.2 Å for some atom or 0.56 Å as a root mean square. Their paths' values are printed only for comparison, since a real crystal may well not switch by so long a route.", "A far one, in space group P6_322, lies 309 meV per atom above the crystal. Its unrelaxed path's barrier is 309 meV per atom, and it carries 8.1 μC/cm².", "A far one, in space group P6_3/m, lies 340 meV per atom above the crystal. Its unrelaxed path's barrier is 340 meV per atom, and it carries 37.2 μC/cm²."]}, "run_times": {"this_property": ["Our DFT code, r²SCAN relaxation, 8 runs (24 atoms): from 15 s (112 k-points, 2 steps) to 94 s (200 k-points, 7 steps) on 16 vCPUs (AMD EPYC), summing to 5.1 min.", "Our DFT code, r²SCAN single point, 2 runs (24 atoms): 11 s (112 k-points) and 47 s (200 k-points) on 16 vCPUs (AMD EPYC).", "The learned potential PET-OMat, screening of polarisation-switching paths (24 atoms, 4 paths): 15 s on 4 vCPUs (Intel Xeon).", "Our DFT code, r²SCAN single point with band energies, 3 runs (24 atoms, 54 k-points): from 13 s (bands at 24 k-points) to 27 s (bands at 50 k-points) on 16 vCPUs (AMD EPYC), summing to 58 s.", "Our DFT code, r²SCAN single point with band energies (24 atoms, 54 k-points, bands at 3 k-points): 36 s on 4 vCPUs (AMD EPYC).", "Our DFT code, r²SCAN single point with Berry-phase polarisation, 21 runs (24 atoms, 54 k-points): 25 to 50 s each on 4 vCPUs (AMD EPYC), summing to 13 min.", "Together these used 2.8 vCPU-hours."]}}